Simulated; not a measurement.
{"property": "binding of a point defect to a dislocation", "host": "GaAs", "host_structure": "zinc-blende", "dislocation": "90° Shockley partial", "burgers_vector": "1/6⟨112⟩, 2.31 Å long", "line": "⟨110⟩", "glide_plane": "{111}", "core": "As core", "form": "glide set, with the double-period reconstruction", "defect": "Mn in place of Ga", "series": ["Substitutes for Ga, and its vacancy, at the 90° Shockley partial (As core; double period) in GaAs, by defect", "Mn in place of Ga at the dislocations of GaAs, by dislocation"], "definition": "The defect's energy in the perfect crystal less that at its best place found at the core, each over the same cell without it, so that a positive value means attraction. The defect is defined by the atoms added and removed, and may take any shape. The main value has the Fermi level at the middle of each method's own gap, and on each side the charge that HSE06 makes stable there, among those found. The cores' own bands keep their filling.", "cell": "A periodic cell of 576 atoms, 16.0 Å long along the line, has two straight dislocations of opposite sign, joined by a ribbon of intrinsic stacking fault. Each lies 20 Å from the nearest other, and the cell was strained to cancel its mean stress, except along the line. The two cores are chemically unlike, and can carry opposite charges, which shifts each one's electrostatic potential. One dislocation takes the defect.", "method": "Plane-wave PAW DFT in our DFT code, at 0 K, with no vibrations or spin–orbit coupling. Every run has a cutoff of 330 eV (the middle of its fade, and below the program's default for many elements), with our DFT code's larger frozen core for As, and Gaussian smearing of 0.01 eV. r²SCAN relaxed the structures, at its own lattice. The values in HSE06 and a dielectric-dependent r²SCAN hybrid (8.6% exact exchange, which is 1/ε∞ in r²SCAN) are single points on those. Each supercell's energy follows our DFT code's search for lower electronic states, magnetic ones included. The reference is a perfect supercell of 576 atoms with the same length along the line. Forces are under 0.02 eV/Å, at the k-point (¼, ¼, ¼). Charged cells have Kumagai and Oba's correction, with r²SCAN's static permittivity (a mean of 13.7), and the two cells are aligned by the potential at the atoms farthest from the cores. A charge counts only where our own test finds its carriers bound to the defect, and not spread through the cell or along a core. A carrier that only a hybrid's own relaxation would trap is missed.", "search": "At the core the learned potential PET-OMat made 65 relaxations, from unlike sites and from random leaps. At each charge of the main search another learned potential relaxed 45 starts. DFT relaxed 16 structures: the lowest of those and some sites picked for their strain or bonding, and at other charges its own lowest and some with a bond opened. The perfect crystal was searched likewise, with 6 in DFT.", "known_errors": "This kind of calculation missed its small check against measurements. In Si, r²SCAN binds neutral O 44% and neutral B 90% more strongly than measured, and neutral Au 53% more weakly, though measurements average over sites. A weaker check of sites, mostly against images of nitride alloys, passed with 9 of 10: in eight cases in GaN, AlN and diamond (four from one experiment) r²SCAN puts the solute on the observed side of the core, as its size alone would, and in GaN it picks the dislocation that gathers more Al, but not the one that gathers more Mg. Binding energies in other hosts, and the charge levels, are unchecked. In 15 repeats, a cell with 1.8 times the atoms changed r²SCAN's binding by 0.025 eV (3%) on average, and by up to 0.08 eV (20%) for a charged dopant in GaAs. In 5, a longer line changed it by 0.016 eV (1%) on average. In 29 random cases, two searches from different seeds, one twice as wide and neither with exchanges of atoms, gave main values within 0.05 eV in 25. For a vacancy and an interstitial in SiC they differed by 0.6 and 0.7 eV (19 and 66%). In 6 cases the energy at some charge differed by over 0.1 eV, so the other charges and the levels are less sure. On 67 bindings in 14 semiconductors, r²SCAN in VASP differed by 0.024 eV (2%) on average, and at most by 0.18 eV (43%), for Cu in InP. That leaves out five in which VASP ended in another spin state, and those in which it gave no value. In 58 tests of r²SCAN, PBEsol and RPBE on small cells, these settings gave forces within 0.5% of those at 600 eV with the default cores.", "doubts": ["A charged defect's binding here includes the electrostatic potential of a charged line, which depends on the distance to the other core, and in a real crystal on its screening."], "charge": {"at_the_core": -1, "in_the_perfect_crystal": -1}, "binding_energy_eV": {"r²SCAN": 0.72, "HSE06": 0.78, "dielectric-dependent r²SCAN hybrid": 0.76}, "agreement": "All find attraction. They span 0.06 eV, or 8% of their mean size.", "by_charge": {"+2": {"r²SCAN at the core": "not calculated", "r²SCAN in the perfect crystal": "leaves holes in a band"}, "+1": {"r²SCAN at the core": "not calculated", "r²SCAN in the perfect crystal": "4 As at 2.47–2.48 Å, 3.0 μB"}, "0": {"r²SCAN at the core": "leaves holes in a band", "r²SCAN in the perfect crystal": "4 As at 2.47–2.48 Å, 4.0 μB"}, "−1": {"r²SCAN at the core": "4 As at 2.50–2.55 Å, 5.0 μB", "r²SCAN in the perfect crystal": "4 As at 2.49 Å, 5.0 μB", "binding_eV": {"r²SCAN": 0.72, "HSE06": 0.78}}, "−2": {"r²SCAN at the core": "5 As at 2.43–2.86 Å, 4.0 μB, but not stable while the clean core is neutral, so the core itself may hold these carriers", "r²SCAN in the perfect crystal": "leaves electrons in a band"}, "−3": {"r²SCAN at the core": "5 As at 2.45–2.85 Å, 5.0 μB, but not stable while the clean core is neutral, so the core itself may hold these carriers", "r²SCAN in the perfect crystal": "not calculated"}}, "charge_levels": {"about": "Transitions between the charges that count, in eV above the perfect crystal's valence edge, so with no shallow, hydrogen-like ones. HSE06 has only the charges that r²SCAN makes stable in or near its gap, at the core or in the crystal. The core's are given only within the window in which the clean core stays neutral, as judged by the clean array's bands and by opening a bond to trap two carriers. Here it's narrowed by a deeper trap, which separate runs found by relaxing a guest's charged form without the guest.", "r²SCAN": {"crystal's_gap": 0.96, "in_the_perfect_crystal": {"0/−1": 0.11}, "window": [0.2, 0.51], "at_the_core": "none found", "binding_eV_with_the_Fermi_level_at_the_window's_ends": [0.72, 0.72]}, "HSE06": {"crystal's_gap": 1.36, "in_the_perfect_crystal": {"0/−1": 0.09}, "window": [0.25, 0.78], "at_the_core": "none found", "binding_eV_with_the_Fermi_level_at_the_window's_ends": [0.78, 0.78]}}, "structures_in_r²SCAN": {"about": "Of the main states. Atoms are given in Å from the guest, with z along the line, and at the core y normal to {111}. The crystal's nearest neighbours are 2.45 Å apart. A Löwdin charge depends on its basis, and suits only a comparison of the two places.", "clean_core": {"period_ang": 8.02, "in_8.02_ang_of_line": {"rings_of_3_4_5_or_7_atoms": {"5": 4, "7": 8}, "atoms_without_their_four_usual_neighbours": {"As bonded to 1 As and 3 Ga": 4}}, "shortest_and_longest_bonds_ang": {"Ga–As": [2.39, 2.58], "As–As": [2.51, 2.51]}, "least_and_greatest_bond_angle_deg": [94, 133]}, "at_the_core": {"ang_from_the_core's_middle": 0.7, "side": "away from the extra half-plane (stretched)", "clean_site's_Voronoi_volume_percent_over_the_crystal's": 3.0, "clean_site's_neighbours": {"As": 4}, "electron's_potential_energy_at_the_clean_site_over_the_far_atoms'_eV": -0.47, "nearest_atoms": "4 As at 2.50–2.55 Å", "ang_off_its_site": 0.14, "host_atoms_that_moved_over_0.3_bonds": 0, "Lowdin_charge_e": 1.07, "moment_added_to_the_cell_muB": 5.0, "guest's_Hirshfeld_moment_muB": 4.37, "charge_correction_eV": 0.05, "atoms": ["Mn 0.00 0.00 0.00", "As 1.31 -1.05 -1.86", "As -2.22 -1.00 -0.62", "As 0.75 2.35 -0.49", "As 0.04 -1.11 2.30", "Ga -0.43 3.14 1.50", "Ga -3.39 -0.10 1.30", "As 3.64 -1.07 -0.86", "Ga 0.58 -3.48 1.71", "As -2.87 2.34 1.43", "Ga -0.43 3.18 -2.48", "As -2.26 -1.11 3.22", "Ga -3.15 -0.08 -2.64", "Ga 1.47 -0.05 3.92", "Ga 0.82 -3.43 -2.37", "Ga -2.62 -3.40 -0.57", "As 0.86 2.35 3.57", "Ga 1.50 -0.04 -4.12"]}, "in_the_perfect_crystal": {"nearest_atoms": "4 As at 2.49 Å", "ang_off_its_site": 0.0, "host_atoms_that_moved_over_0.3_bonds": 0, "Lowdin_charge_e": 1.06, "moment_added_to_the_cell_muB": 5.0, "guest's_Hirshfeld_moment_muB": 4.35, "charge_correction_eV": 0.05, "atoms": ["Mn 0.00 0.00 0.00", "As 1.18 -0.83 2.03", "As 1.18 -0.83 -2.03", "As 0.00 2.49 0.00", "As -2.35 -0.83 0.00", "Ga 0.03 -0.02 -4.00", "Ga 0.03 -0.02 4.00", "Ga -1.14 3.29 -1.98", "Ga -3.48 -0.02 -1.98", "Ga -1.14 3.29 1.99", "Ga -3.48 -0.02 1.99", "Ga 2.30 3.29 0.00", "Ga 3.46 -0.02 2.03", "Ga -2.34 -3.26 0.00", "Ga 1.17 -3.26 2.03", "Ga 3.46 -0.02 -2.02", "Ga 1.18 -3.26 -2.02"]}}, "run_times": ["r²SCAN relaxation of the host alone in the dipole's cell, with a search for lower electronic states, in our DFT code (576 atoms): 49 s on one H100.", "a search of a defect's sites and shapes, with the learned potential PET-OMat, 2 runs (576 atoms): 148 to 160 s each on 16 vCPUs (AMD EPYC).", "r²SCAN relaxation of the defect in the dipole's cell, with a search for lower electronic states, in our DFT code, 16 runs (576 atoms): 86 to 154 s each on one H100.", "relaxations with a learned potential, and not DFT, 10 runs (576 atoms): 2 to 9 s each on one shared H100.", "r²SCAN relaxation of the host after the guest has left, in the dipole's cell, with a search for lower electronic states, in our DFT code, 2 runs (576 atoms): 67 to 69 s each on one H100.", "HSE06 single point of the defect in the dipole's cell, with a search for lower electronic states, in our DFT code, 3 runs (576 atoms): 160 to 201 s each on one H100.", "HSE06 single point of the host alone in the dipole's cell, with a search for lower electronic states, in our DFT code (576 atoms): 87 s on one H200.", "r²SCAN relaxation of carriers that the clean core traps, in the dipole's cell, with a search for lower electronic states, in our DFT code, 2 runs (576 atoms): 57 to 72 s each on one H200.", "HSE06 single point of carriers that the clean core traps, in the dipole's cell, with a search for lower electronic states, in our DFT code (576 atoms): 92 s on one H200.", "dielectric-dependent r²SCAN hybrid single point of the defect in the dipole's cell, with a search for lower electronic states, in our DFT code (576 atoms): 212 s on one H100.", "dielectric-dependent r²SCAN hybrid single point of the host alone in the dipole's cell, with a search for lower electronic states, in our DFT code (576 atoms): 120 s on one H200.", "r²SCAN relaxation of the host alone in the perfect supercell, with a search for lower electronic states, in our DFT code (576 atoms): 41 s on one H100.", "r²SCAN relaxation of the defect in the perfect supercell, with a search for lower electronic states, in our DFT code, 5 runs (576 atoms): 80 to 119 s each on one H100.", "r²SCAN relaxation of the defect in the perfect supercell, with a search for lower electronic states, in our DFT code (576 atoms): 94 s on one H200.", "HSE06 single point of the defect in the perfect supercell, with a search for lower electronic states, in our DFT code (576 atoms): 302 s on one H200.", "HSE06 single point of the host alone in the perfect supercell, with a search for lower electronic states, in our DFT code (576 atoms): 87 s on one H200.", "HSE06 single point of the defect in the perfect supercell, with a search for lower electronic states, in our DFT code, 2 runs (576 atoms): 193 to 248 s each on one H100.", "dielectric-dependent r²SCAN hybrid single point of the defect in the perfect supercell, with a search for lower electronic states, in our DFT code (576 atoms): 222 s on one H100.", "dielectric-dependent r²SCAN hybrid single point of the host alone in the perfect supercell, with a search for lower electronic states, in our DFT code (576 atoms): 114 s on one H200."]}